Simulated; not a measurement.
{"formula": "Y4Rh3Ir", "space_group": "P4/mmm", "property": "electric field gradients and quadrupole couplings", "method": {"name": "r²SCAN", "program": "dft", "known_error": "In our tests on 74 crystals, 83 quadrupole couplings of various elements lay typically 10% from the measured ones, and within 25% four times in five, though small ones can be far off."}, "notes": ["Spin–orbit coupling is left out, which can move the gradients at and beside Ir. In our tests it moved some heavy elements' by next to nothing, and Bi's in Bi₂Se₃ by over half."], "caution": "Some of these results are doubtful; see the notes after them.", "structure": {"cell": {"a": 4.832, "c": 6.83}, "sites": [["Y", "4i", 0, 0.5, 0.2511], ["Rh", "1a", 0, 0, 0], ["Rh", "1b", 0, 0, 0.5], ["Rh", "1c", 0.5, 0.5, 0], ["Ir", "1d", 0.5, 0.5, 0.5]], "relaxed_in": "r²SCAN", "starting_structure": "a calculated one from the Alexandria database"}, "values": {"sites": null}, "ground_state": {"method": "r²SCAN", "program": "dft", "energy_above_hull_meV_per_atom": 0, "magnetic_order": "none"}, "notes_on_the_results": {"notes": ["The gradients are for atoms at rest. Vzz is the tensor's principal value of largest size, in 10²¹ V/m², and η its asymmetry. C_Q is the size of eQVzz/h, for ¹⁹¹Ir, which has spin 3/2 and Q = +816 mb (Stone, IAEA, INDC(NDS)-0833, 2021). A site's number counts its element's sites in the structure's order. None is given as a value, since a gradient at Ir didn't settle.", "The gradient at Ir didn't settle, since its Vzz of about +0.67 changes by 0.22 on a coarser mesh of k-points.", "Vzz at other sites: Y −0.94 (with η = 0.94, so of unsure sign), Rh1 −0.45, Rh2 +0.92, Rh3 −1.17.", "At another element's site that isn't called unsure, a coarser mesh of k-points may change the gradient by up to a quarter, or by 0.04 × 10²¹ V/m² where it is small."]}, "run_times": {"this_property": ["r²SCAN single point with electric field gradients (8 atoms, 2,592 k-points, 800 eV cutoff): 37 s on 16 vCPUs (AMD EPYC).", "r²SCAN single point with electric field gradients (8 atoms, 1,210 k-points, 800 eV cutoff): 59 s on 4 vCPUs (AMD EPYC).", "Together these used 14 vCPU-minutes."]}}